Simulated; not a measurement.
{"material": "amorphous In₂O₃ on InP", "family": "amorphous insulators on silicon, germanium and other cubic channels", "design": {"channel": "InP", "host": "In", "guest": null, "share": 0.1, "nitrogen": 0}, "what": "one periodic stack of amorphous In₂O₃ and InP(001), with two interfaces", "formula": "In112O108P40", "method": "A stack is periodic, with two abrupt interfaces on InP(001), and has no native oxide, interlayer, hydrogen or fixed charge. Both of the channel's faces end in In. The insulator has just enough extra anions to take the electrons of the faces' cut bonds. The insulator was melted and quenched between the faces by the learned potential PET-MAD, with every mass set to 25 u, under restraints that keep the channel whole, its back bonds free of anions, the anions apart and the film unpolarised. Then r²SCAN relaxed it for up to about eight steps at one k-point, with the channel's inner planes held, and lined up the two sides by the potentials at their atoms. The insulator's edges are medians over 6 cells of the glass alone, which PET-MAD quenched and r²SCAN relaxed. They are from PBE0 with 1/ε∞ of exact exchange, in one snapshot of PET-MAD's zero-point and 300 K vibrations. The channel's edges are HSE06's at r²SCAN's lattice, with the valence edge raised as spin–orbit coupling raises r²SCAN's. The code is our DFT code, but for the channel's lattice and spin–orbit shift and the glass's ε∞, which are VASP's.", "check_against_measurements": {"summary": "This method failed its check, against internal photoemission from one group on 12 channels and photoemission from seven groups on silicon. Between channels, a change in the insulator's conduction edge over the channel's valence edge was 0.68 eV off (root mean square), where 0.5 was allowed and predicting no change gives 0.70. A change of insulator was 0.69 eV off for electrons, against 0.64, and 0.87 for holes, against 0.92. Without silica, both were about twice as far off as predicting no change. Against internal photoemission, the conduction edges of insulators other than silica lay 0.5 eV too low on silicon, on average, and 0.5 eV too high on germanium. Barriers for holes were 0.7 eV too high on average, and Al₂O₃'s and HfO₂'s on silicon 0.9 to 2.3 eV too high. Nine of the alloy channels weren't compared, SiGe among them. The channel's gap, which the barrier for electrons subtracts, is unchecked, as are the density, the permittivity and the bonds.", "properties": {}}, "caveats": ["The potential feels no long-range field, and it sets where the ions near the interface end up, and so the interface's dipole. Melting eight pairs again in r²SCAN moved their mean barriers by up to 0.7 eV, and the standard errors leave that out.", "A stack has a gap if r²SCAN gives it over 0.3 eV at its one k-point. The others are averaged in, and the mean is unsound if they are the majority.", "By our own rule, a cell is partly crystallised if its cations' strongest Bragg peak is over half a perfect crystal's. Glassy ones have 0.15 to 0.4 of it, and some lie between.", "The hybrid's gaps of these glasses can miss those of real films by about 2 eV either way. Silica's is 9.9 eV against a measured 8.9 (Afanas'ev and Stesmans, 2000)."], "this_stack": {"electron_barrier_ev": null, "hole_barrier_ev": null, "r2scan_gap_at_one_k_point_ev": 0.242}, "mean_of_all_stacks": {"electron_barrier_ev": null, "hole_barrier_ev": null, "percent_with_a_gap": 40.0}, "partly_crystallised": false, "strongest_bragg_peak_of_the_cations": 0.251, "mean_atom_of_the_channel_faces": {"bonds_to_insulator_anions": 2.625, "bonds_to_insulator_cations": 0.125, "bonds_along_the_face": 0.0, "share_with_under_four_bonds": 0.0}, "largest_force_left_ev_angstrom": 0.03, "quench_ps": 14.4, "structure_from_learned_potential": {"lattice_angstrom": [[11.81, 0.0, 0.0], [0.0, 11.81, 0.0], [0.0, 0.0, 33.269]], "sites_fractional": [["In", 0.0198, 0.9955, 0.457], ["In", 0.2757, 0.2442, 0.4535], ["In", 0.0068, 0.5012, 0.4389], ["In", 0.253, 0.7944, 0.4562], ["In", 0.5074, 0.9889, 0.4351], ["In", 0.7833, 0.2697, 0.4418], ["In", 0.4986, 0.4917, 0.4427], ["In", 0.7802, 0.7814, 0.4539], ["P", 0.1421, 0.3691, 0.4016], ["P", 0.3801, 0.1265, 0.3986], ["P", 0.1316, 0.8863, 0.3996], ["P", 0.3699, 0.6355, 0.4058], ["P", 0.6388, 0.3829, 0.3978], ["P", 0.891, 0.122, 0.4033], ["P", 0.6408, 0.8617, 0.3986], ["P", 0.8786, 0.637, 0.4011], ["In", 0.0074, 0.253, 0.3572], ["In", 0.2534, 0.005, 0.3546], ["In", 0.0072, 0.7558, 0.3562], ["In", 0.2545, 0.5053, 0.3576], ["In", 0.5065, 0.2558, 0.3558], ["In", 0.7563, 0.0055, 0.3572], ["In", 0.4986, 0.7448, 0.3569], ["In", 0.7584, 0.5109, 0.3547], ["P", 0.125, 0.125, 0.3106], ["P", 0.375, 0.375, 0.3106], ["P", 0.125, 0.625, 0.3106], ["P", 0.375, 0.875, 0.3106], ["P", 0.625, 0.125, 0.3106], ["P", 0.875, 0.375, 0.3106], ["P", 0.625, 0.625, 0.3106], ["P", 0.875, 0.875, 0.3106], ["In", 0.0, 0.0, 0.2662], ["In", 0.25, 0.25, 0.2662], ["In", 0.0, 0.5, 0.2662], ["In", 0.25, 0.75, 0.2662], ["In", 0.5, 0.0, 0.2662], ["In", 0.75, 0.25, 0.2662], ["In", 0.5, 0.5, 0.2662], ["In", 0.75, 0.75, 0.2662], ["P", 0.125, 0.375, 0.2219], ["P", 0.375, 0.125, 0.2219], ["P", 0.125, 0.875, 0.2219], ["P", 0.375, 0.625, 0.2219], ["P", 0.625, 0.375, 0.2219], ["P", 0.875, 0.125, 0.2219], ["P", 0.625, 0.875, 0.2219], ["P", 0.875, 0.625, 0.2219], ["In", 0.0, 0.25, 0.1775], ["In", 0.25, 0.0, 0.1775], ["In", 0.0, 0.75, 0.1775], ["In", 0.25, 0.5, 0.1775], ["In", 0.5, 0.25, 0.1775], ["In", 0.75, 0.0, 0.1775], ["In", 0.5, 0.75, 0.1775], ["In", 0.75, 0.5, 0.1775], ["P", 0.125, 0.125, 0.1331], ["P", 0.375, 0.375, 0.1331], ["P", 0.125, 0.625, 0.1331], ["P", 0.375, 0.875, 0.1331], ["P", 0.625, 0.125, 0.1331], ["P", 0.875, 0.375, 0.1331], ["P", 0.625, 0.625, 0.1331], ["P", 0.875, 0.875, 0.1331], ["In", 0.9994, 0.001, 0.088], ["In", 0.2491, 0.2533, 0.0888], ["In", 0.0029, 0.4995, 0.0884], ["In", 0.2539, 0.7452, 0.0882], ["In", 0.5057, 0.9958, 0.0867], ["In", 0.755, 0.2415, 0.0882], ["In", 0.505, 0.496, 0.0886], ["In", 0.7482, 0.7491, 0.0868], ["P", 0.1331, 0.3824, 0.0432], ["P", 0.3854, 0.1391, 0.0454], ["P", 0.1213, 0.8685, 0.0451], ["P", 0.3799, 0.6176, 0.0455], ["P", 0.6266, 0.3628, 0.0459], ["P", 0.8776, 0.1226, 0.0398], ["P", 0.6317, 0.8761, 0.0406], ["P", 0.867, 0.6088, 0.0443], ["In", 0.9937, 0.2712, 1.0], ["In", 0.2623, 0.0061, 0.0094], ["In", 0.9735, 0.7498, 0.0027], ["In", 0.2673, 0.4872, 0.9933], ["In", 0.5024, 0.2639, 0.9917], ["In", 0.7794, 0.9782, 0.9896], ["In", 0.5052, 0.736, 0.9985], ["In", 0.7497, 0.4716, 0.9955], ["In", 0.5383, 0.7936, 0.6098], ["O", 0.8263, 0.8099, 0.9749], ["O", 0.1216, 0.1394, 0.4738], ["In", 0.207, 0.9553, 0.7553], ["O", 0.7825, 0.2536, 0.7967], ["In", 0.1748, 0.2819, 0.9102], ["In", 0.019, 0.0233, 0.8316], ["In", 0.9816, 0.7488, 0.8952], ["In", 0.6148, 0.1915, 0.5925], ["O", 0.2101, 0.3597, 0.5032], ["In", 0.8874, 0.97, 0.729], ["O", 0.9261, 0.9238, 0.789], ["O", 0.4076, 0.5453, 0.8911], ["O", 0.0674, 0.9027, 0.8776], ["In", 0.4548, 0.1723, 0.754], ["In", 0.3828, 0.068, 0.6465], ["In", 0.1136, 0.4831, 0.8239], ["O", 0.2281, 0.948, 0.5495], ["O", 0.0676, 0.7359, 0.9509], ["O", 0.9222, 0.1476, 0.7138], ["O", 0.2913, 0.7684, 0.8958], ["O", 0.798, 0.0149, 0.5688], ["O", 0.0715, 0.9614, 0.7119], ["O", 0.6494, 0.3607, 0.9536], ["In", 0.211, 0.203, 0.8174], ["In", 0.3226, 0.2866, 0.5536], ["In", 0.855, 0.8913, 0.6091], ["O", 0.824, 0.3946, 0.8771], ["O", 0.745, 0.6452, 0.7255], ["In", 0.1, 0.3479, 0.6275], ["O", 0.4093, 0.8931, 0.4774], ["In", 0.6399, 0.5758, 0.6735], ["In", 0.1684, 0.0698, 0.5875], ["In", 0.236, 0.8009, 0.9546], ["In", 0.1207, 0.5416, 0.6973], ["O", 0.6938, 0.3168, 0.4926], ["O", 0.3837, 0.8811, 0.984], ["O", 0.0884, 0.3694, 0.7181], ["In", 0.8134, 0.8154, 0.8201], ["O", 0.0666, 0.5969, 0.879], ["O", 0.2584, 0.5693, 0.8351], ["O", 0.06, 0.7054, 0.6569], ["O", 0.6601, 0.809, 0.5061], ["O", 0.6452, 0.1466, 0.8736], ["O", 0.7043, 0.8042, 0.5928], ["O", 0.1406, 0.6552, 0.5595], ["O", 0.1434, 0.2487, 0.5738], ["O", 0.0557, 0.3671, 0.8714], ["O", 0.6243, 0.0868, 0.4683], ["In", 0.1814, 0.8282, 0.6646], ["O", 0.9411, 0.471, 0.5673], ["In", 0.4018, 0.425, 0.8396], ["O", 0.8574, 0.9298, 0.4788], ["In", 0.7209, 0.7218, 0.9331], ["In", 0.2713, 0.785, 0.5649], ["In", 0.2225, 0.2652, 0.7149], ["In", 0.7058, 0.1015, 0.8043], ["In", 0.8658, 0.5486, 0.7649], ["O", 0.8718, 0.1058, 0.8537], ["O", 0.5611, 0.4844, 0.7244], ["In", 0.6254, 0.063, 0.6881], ["In", 0.5507, 0.8883, 0.8026], ["O", 0.3323, 0.4679, 0.5644], ["In", 0.0448, 0.0946, 0.6689], ["O", 0.9271, 0.7501, 0.5746], ["In", 0.0155, 0.7252, 0.5145], ["O", 0.8201, 0.8262, 0.8859], ["O", 0.3885, 0.3122, 0.7113], ["In", 0.4906, 0.7437, 0.5111], ["O", 0.6293, 0.607, 0.8899], ["In", 0.6641, 0.3582, 0.7642], ["O", 0.4929, 0.7778, 0.7549], ["O", 0.9882, 0.6206, 0.7286], ["In", 0.2279, 0.5369, 0.5182], ["O", 0.1911, 0.9716, 0.9543], ["In", 0.7588, 0.6904, 0.5499], ["O", 0.2665, 0.5757, 0.7371], ["In", 0.5286, 0.4854, 0.9323], ["O", 0.923, 0.3747, 0.4733], ["In", 0.7666, 0.0069, 0.8931], ["In", 0.0194, 0.6127, 0.6024], ["O", 0.4913, 0.3252, 0.7886], ["O", 0.9112, 0.2186, 0.5322], ["O", 0.2163, 0.8183, 0.7963], ["O", 0.2698, 0.1391, 0.7552], ["O", 0.0999, 0.1971, 0.9584], ["O", 0.5095, 0.3128, 0.5563], ["O", 0.2953, 0.6358, 0.9606], ["In", 0.8205, 0.384, 0.5291], ["O", 0.9921, 0.4842, 0.6455], ["O", 0.5421, 0.7852, 0.9339], ["O", 0.4307, 0.3443, 0.4659], ["O", 0.183, 0.2046, 0.6584], ["O", 0.5255, 0.7102, 0.6661], ["In", 0.7686, 0.561, 0.8552], ["O", 0.6604, 0.9869, 0.9432], ["O", 0.1085, 0.1419, 0.8763], ["O", 0.1655, 0.4464, 0.9377], ["In", 0.9617, 0.291, 0.7531], ["O", 0.7574, 0.2955, 0.5847], ["O", 0.4674, 0.1466, 0.9469], ["In", 0.8051, 0.2615, 0.6807], ["O", 0.3442, 0.1269, 0.5872], ["In", 0.5327, 0.3433, 0.674], ["In", 0.6037, 0.6322, 0.7677], ["In", 0.054, 0.0429, 0.9256], ["In", 0.3966, 0.0137, 0.5355], ["O", 0.3133, 0.2678, 0.8677], ["O", 0.2222, 0.4737, 0.6489], ["O", 0.409, 0.4016, 0.9704], ["In", 0.4776, 0.7081, 0.8807], ["O", 0.8548, 0.6707, 0.4976], ["O", 0.2511, 0.3685, 0.7957], ["O", 0.7899, 0.6182, 0.6408], ["O", 0.2871, 0.847, 0.7132], ["In", 0.7122, 0.9895, 0.5145], ["O", 0.514, 0.1893, 0.6438], ["In", 0.5344, 0.4894, 0.5551], ["O", 0.8257, 0.3822, 0.7295], ["In", 0.2347, 0.5916, 0.9011], ["In", 0.3562, 0.5658, 0.6212], ["O", 0.716, 0.0069, 0.741], ["O", 0.4542, 0.5622, 0.7964], ["In", 0.6899, 0.2994, 0.8971], ["O", 0.572, 0.082, 0.5456], ["In", 0.9779, 0.475, 0.9176], ["O", 0.0012, 0.0264, 0.6118], ["In", 0.2697, 0.8971, 0.8533], ["O", 0.8579, 0.6106, 0.9132], ["O", 0.7105, 0.5034, 0.7973], ["O", 0.9672, 0.4268, 0.7975], ["O", 0.4528, 0.042, 0.7093], ["O", 0.0359, 0.1936, 0.7987], ["In", 0.9217, 0.2767, 0.8419], ["O", 0.7129, 0.5192, 0.5606], ["O", 0.5047, 0.4816, 0.6364], ["O", 0.5362, 0.5739, 0.4971], ["O", 0.2965, 0.7363, 0.6251], ["In", 0.5403, 0.2279, 0.4972], ["O", 0.1969, 0.0244, 0.8156], ["O", 0.4818, 0.6481, 0.5761], ["In", 0.0577, 0.2704, 0.5085], ["O", 0.7046, 0.3963, 0.6589], ["O", 0.9507, 0.2469, 0.6395], ["O", 0.6188, 0.2325, 0.7193], ["O", 0.4041, 0.0018, 0.8832], ["O", 0.1023, 0.8533, 0.4878], ["O", 0.7391, 0.125, 0.6452], ["O", 0.6288, 0.5997, 0.9736], ["O", 0.3119, 0.6991, 0.5082], ["O", 0.9024, 0.3992, 0.9689], ["O", 0.1014, 0.5954, 0.4797], ["O", 0.5261, 0.3526, 0.881], ["O", 0.8857, 0.0401, 0.941], ["O", 0.4232, 0.8019, 0.8329], ["In", 0.8176, 0.4554, 0.6145], ["In", 0.4858, 0.9647, 0.9389], ["In", 0.4583, 0.8457, 0.6994], ["O", 0.8852, 0.6532, 0.8201], ["In", 0.4631, 0.1722, 0.8834], ["In", 0.8861, 0.6992, 0.6854], ["O", 0.2237, 0.9863, 0.642], ["O", 0.5174, 0.9401, 0.6471], ["O", 0.8614, 0.8731, 0.6735], ["O", 0.3647, 0.1653, 0.5053], ["In", 0.3892, 0.4525, 0.7506], ["O", 0.6548, 0.7403, 0.8134], ["In", 0.8808, 0.1593, 0.5894], ["O", 0.6991, 0.9503, 0.834], ["O", 0.4431, 0.8579, 0.5603], ["O", 0.5271, 0.0663, 0.7971], ["In", 0.3235, 0.6874, 0.7862]]}, "structure_after_r2scan": {"lattice_angstrom": [[11.81, 0.0, 0.0], [0.0, 11.81, 0.0], [0.0, 0.0, 33.269]], "sites_fractional": [["In", 0.0071, 0.9938, 0.4558], ["In", 0.2637, 0.2445, 0.4528], ["In", 0.9962, 0.4998, 0.4369], ["In", 0.2387, 0.7958, 0.4551], ["In", 0.4967, 0.9887, 0.4338], ["In", 0.7697, 0.2692, 0.4406], ["In", 0.4887, 0.4915, 0.4418], ["In", 0.7667, 0.7812, 0.453], ["P", 0.135, 0.369, 0.4015], ["P", 0.3728, 0.129, 0.3984], ["P", 0.124, 0.8883, 0.3989], ["P", 0.3619, 0.6357, 0.4056], ["P", 0.6316, 0.3855, 0.3975], ["P", 0.8822, 0.1214, 0.4038], ["P", 0.6318, 0.8616, 0.3982], ["P", 0.8713, 0.6391, 0.4007], ["In", 0.0026, 0.2491, 0.3571], ["In", 0.2513, 0.003, 0.354], ["In", 0.0045, 0.7535, 0.3557], ["In", 0.2515, 0.503, 0.3571], ["In", 0.5039, 0.2539, 0.3554], ["In", 0.7528, 0.0028, 0.3568], ["In", 0.4938, 0.7413, 0.3563], ["In", 0.7563, 0.5092, 0.3541], ["P", 0.125, 0.125, 0.3106], ["P", 0.375, 0.375, 0.3106], ["P", 0.125, 0.625, 0.3106], ["P", 0.375, 0.875, 0.3106], ["P", 0.625, 0.125, 0.3106], ["P", 0.875, 0.375, 0.3106], ["P", 0.625, 0.625, 0.3106], ["P", 0.875, 0.875, 0.3106], ["In", 0.0, 0.0, 0.2662], ["In", 0.25, 0.25, 0.2662], ["In", 0.0, 0.5, 0.2662], ["In", 0.25, 0.75, 0.2662], ["In", 0.5, 0.0, 0.2662], ["In", 0.75, 0.25, 0.2662], ["In", 0.5, 0.5, 0.2662], ["In", 0.75, 0.75, 0.2662], ["P", 0.125, 0.375, 0.2219], ["P", 0.375, 0.125, 0.2219], ["P", 0.125, 0.875, 0.2219], ["P", 0.375, 0.625, 0.2219], ["P", 0.625, 0.375, 0.2219], ["P", 0.875, 0.125, 0.2219], ["P", 0.625, 0.875, 0.2219], ["P", 0.875, 0.625, 0.2219], ["In", 0.0, 0.25, 0.1775], ["In", 0.25, 0.0, 0.1775], ["In", 0.0, 0.75, 0.1775], ["In", 0.25, 0.5, 0.1775], ["In", 0.5, 0.25, 0.1775], ["In", 0.75, 0.0, 0.1775], ["In", 0.5, 0.75, 0.1775], ["In", 0.75, 0.5, 0.1775], ["P", 0.125, 0.125, 0.1331], ["P", 0.375, 0.375, 0.1331], ["P", 0.125, 0.625, 0.1331], ["P", 0.375, 0.875, 0.1331], ["P", 0.625, 0.125, 0.1331], ["P", 0.875, 0.375, 0.1331], ["P", 0.625, 0.625, 0.1331], ["P", 0.875, 0.875, 0.1331], ["In", 0.9966, 0.0032, 0.088], ["In", 0.2474, 0.2539, 0.089], ["In", 1.0, 0.5014, 0.0886], ["In", 0.2518, 0.7461, 0.0884], ["In", 0.5021, 0.9987, 0.0873], ["In", 0.7529, 0.2435, 0.0883], ["In", 0.5025, 0.498, 0.0887], ["In", 0.7462, 0.7503, 0.0873], ["P", 0.1259, 0.38, 0.0428], ["P", 0.3784, 0.1364, 0.044], ["P", 0.1132, 0.8649, 0.0442], ["P", 0.3743, 0.6169, 0.0446], ["P", 0.6188, 0.36, 0.0455], ["P", 0.8714, 0.1214, 0.0388], ["P", 0.6268, 0.8771, 0.0408], ["P", 0.8599, 0.6069, 0.0437], ["In", 0.9853, 0.2709, 0.9997], ["In", 0.2511, 0.0025, 0.0094], ["In", 0.9613, 0.7497, 0.002], ["In", 0.2561, 0.4858, 0.9942], ["In", 0.4902, 0.2633, 0.9914], ["In", 0.7681, 0.9782, 0.9893], ["In", 0.498, 0.7412, 0.9999], ["In", 0.7401, 0.4706, 0.996], ["In", 0.5194, 0.7955, 0.6088], ["O", 0.8144, 0.8096, 0.9731], ["O", 0.1085, 0.1392, 0.4728], ["In", 0.1823, 0.9495, 0.755], ["O", 0.7611, 0.2508, 0.795], ["In", 0.1578, 0.2792, 0.9078], ["In", 0.997, 0.0189, 0.8312], ["In", 0.966, 0.7458, 0.8944], ["In", 0.5951, 0.1935, 0.5925], ["O", 0.1942, 0.3592, 0.5038], ["In", 0.8635, 0.9691, 0.728], ["O", 0.9029, 0.9217, 0.7879], ["O", 0.3974, 0.5498, 0.8921], ["O", 0.0511, 0.8994, 0.8763], ["In", 0.4308, 0.1712, 0.7534], ["In", 0.3557, 0.0749, 0.6476], ["In", 0.0907, 0.4755, 0.8224], ["O", 0.2107, 0.9481, 0.5485], ["O", 0.0522, 0.7362, 0.9493], ["O", 0.8995, 0.1449, 0.7125], ["O", 0.2731, 0.7632, 0.8948], ["O", 0.7828, 0.015, 0.5673], ["O", 0.0484, 0.9573, 0.7116], ["O", 0.6362, 0.3621, 0.9533], ["In", 0.1878, 0.1961, 0.816], ["In", 0.3028, 0.2865, 0.5538], ["In", 0.8363, 0.8914, 0.6079], ["O", 0.8023, 0.389, 0.8757], ["O", 0.7216, 0.6431, 0.7243], ["In", 0.0827, 0.344, 0.6314], ["O", 0.3955, 0.8947, 0.4763], ["In", 0.6155, 0.5741, 0.6726], ["In", 0.148, 0.069, 0.586], ["In", 0.2218, 0.7978, 0.9546], ["In", 0.096, 0.5427, 0.6965], ["O", 0.6792, 0.3156, 0.4919], ["O", 0.3714, 0.879, 0.9832], ["O", 0.054, 0.3673, 0.7117], ["In", 0.7918, 0.8132, 0.8195], ["O", 0.0512, 0.5951, 0.8761], ["O", 0.2447, 0.532, 0.8376], ["O", 0.0375, 0.7034, 0.6564], ["O", 0.6441, 0.8099, 0.5055], ["O", 0.6263, 0.1453, 0.8717], ["O", 0.6858, 0.8044, 0.5921], ["O", 0.124, 0.6537, 0.559], ["O", 0.1251, 0.2493, 0.5762], ["O", 0.0338, 0.3616, 0.8697], ["O", 0.6103, 0.0882, 0.4679], ["In", 0.1577, 0.8276, 0.6637], ["O", 0.9168, 0.4792, 0.5649], ["In", 0.3948, 0.4281, 0.8418], ["O", 0.8423, 0.9296, 0.4779], ["In", 0.7073, 0.7199, 0.9328], ["In", 0.2538, 0.7845, 0.5636], ["In", 0.1943, 0.27, 0.7218], ["In", 0.6829, 0.1012, 0.8062], ["In", 0.8417, 0.5473, 0.7638], ["O", 0.8503, 0.1025, 0.8525], ["O", 0.5377, 0.4827, 0.7246], ["In", 0.602, 0.0633, 0.6875], ["In", 0.5292, 0.8892, 0.8011], ["O", 0.3141, 0.4679, 0.5644], ["In", 0.0294, 0.0923, 0.6688], ["O", 0.9095, 0.7501, 0.5742], ["In", 0.9982, 0.7225, 0.5133], ["O", 0.8047, 0.8241, 0.8845], ["O", 0.3632, 0.3098, 0.7119], ["In", 0.4739, 0.7472, 0.5085], ["O", 0.6148, 0.6104, 0.8885], ["In", 0.6414, 0.3565, 0.7636], ["O", 0.4674, 0.7774, 0.753], ["O", 0.9635, 0.6201, 0.7276], ["In", 0.2122, 0.5368, 0.5173], ["O", 0.18, 0.9695, 0.953], ["In", 0.7407, 0.6899, 0.5491], ["O", 0.2435, 0.5743, 0.7362], ["In", 0.5161, 0.4893, 0.9338], ["O", 0.9089, 0.3746, 0.4718], ["In", 0.7489, 0.0035, 0.8932], ["In", 0.0014, 0.6107, 0.6011], ["O", 0.4656, 0.3273, 0.7895], ["O", 0.8971, 0.2214, 0.5315], ["O", 0.1925, 0.8101, 0.7959], ["O", 0.2496, 0.1285, 0.7547], ["O", 0.0856, 0.1951, 0.9562], ["O", 0.4914, 0.314, 0.5563], ["O", 0.2731, 0.6313, 0.9599], ["In", 0.8037, 0.3853, 0.5276], ["O", 0.9675, 0.482, 0.6433], ["O", 0.5302, 0.7888, 0.9328], ["O", 0.418, 0.3456, 0.4656], ["O", 0.1684, 0.2036, 0.6634], ["O", 0.5077, 0.7137, 0.6655], ["In", 0.7521, 0.5552, 0.8551], ["O", 0.6452, 0.993, 0.9436], ["O", 0.0917, 0.1382, 0.8744], ["O", 0.1495, 0.4412, 0.9355], ["In", 0.936, 0.2888, 0.7517], ["O", 0.741, 0.2944, 0.584], ["O", 0.4521, 0.149, 0.9447], ["In", 0.7867, 0.2616, 0.6782], ["O", 0.3242, 0.1263, 0.5872], ["In", 0.5076, 0.3426, 0.6748], ["In", 0.5816, 0.63, 0.7664], ["In", 0.0413, 0.0395, 0.9255], ["In", 0.3803, 0.0145, 0.5353], ["O", 0.2947, 0.2679, 0.8628], ["O", 0.1979, 0.4797, 0.648], ["O", 0.397, 0.4018, 0.9701], ["In", 0.4605, 0.7131, 0.8807], ["O", 0.8369, 0.6696, 0.4971], ["O", 0.2083, 0.3522, 0.7829], ["O", 0.7651, 0.6166, 0.6402], ["O", 0.2635, 0.8409, 0.7131], ["In", 0.6969, 0.9895, 0.5132], ["O", 0.4919, 0.1904, 0.6436], ["In", 0.5127, 0.4912, 0.5535], ["O", 0.7997, 0.3804, 0.7282], ["In", 0.2192, 0.5846, 0.9006], ["In", 0.3346, 0.5678, 0.6205], ["O", 0.6918, 0.0031, 0.7399], ["O", 0.4305, 0.566, 0.7951], ["In", 0.6708, 0.2942, 0.8984], ["O", 0.5555, 0.0829, 0.5455], ["In", 0.9647, 0.4728, 0.9171], ["O", 0.982, 0.0246, 0.6116], ["In", 0.2476, 0.8929, 0.8533], ["O", 0.8437, 0.6069, 0.9119], ["O", 0.687, 0.5015, 0.7968], ["O", 0.9434, 0.4245, 0.7957], ["O", 0.4301, 0.0397, 0.7088], ["O", 0.0116, 0.1889, 0.7969], ["In", 0.8993, 0.273, 0.8407], ["O", 0.6905, 0.5197, 0.5601], ["O", 0.479, 0.4826, 0.6389], ["O", 0.5192, 0.5766, 0.4967], ["O", 0.2743, 0.7391, 0.6246], ["In", 0.5249, 0.2282, 0.4972], ["O", 0.1738, 0.0172, 0.8148], ["O", 0.4599, 0.6471, 0.5775], ["In", 0.0403, 0.2716, 0.505], ["O", 0.6806, 0.3932, 0.6574], ["O", 0.9331, 0.2425, 0.6391], ["O", 0.5905, 0.2306, 0.7203], ["O", 0.384, 0.9996, 0.8827], ["O", 0.0854, 0.8505, 0.487], ["O", 0.7159, 0.1248, 0.6446], ["O", 0.6185, 0.6004, 0.9733], ["O", 0.2959, 0.6987, 0.5072], ["O", 0.891, 0.397, 0.968], ["O", 0.0854, 0.5936, 0.4792], ["O", 0.5087, 0.3497, 0.8816], ["O", 0.8722, 0.037, 0.939], ["O", 0.4026, 0.8021, 0.8315], ["In", 0.7947, 0.4565, 0.6129], ["In", 0.4703, 0.9671, 0.9389], ["In", 0.4342, 0.8476, 0.6973], ["O", 0.8622, 0.6502, 0.8183], ["In", 0.4425, 0.1699, 0.8816], ["In", 0.8621, 0.6982, 0.684], ["O", 0.199, 0.987, 0.6418], ["O", 0.4907, 0.9426, 0.6452], ["O", 0.8397, 0.872, 0.6726], ["O", 0.3492, 0.1664, 0.5055], ["In", 0.3639, 0.4495, 0.7516], ["O", 0.6335, 0.7436, 0.8092], ["In", 0.8652, 0.1592, 0.5878], ["O", 0.6764, 0.9477, 0.8344], ["O", 0.4255, 0.8568, 0.5587], ["O", 0.5046, 0.067, 0.7968], ["In", 0.3103, 0.6957, 0.78]]}, "definitions": "The barrier for holes is the channel's valence edge less the insulator's, and that for electrons is the insulator's conduction edge less the channel's. By our own rule, the glass's valence edge passes over one filled level for every 20 anions, which in oxides usually puts it 0.2 to 0.7 eV under the highest, and with nitrogen can put it further. Its conduction edge passes over up to as many empty levels that are spread over fewer than ten atoms.", "notes_on_the_results": {"why_null": "Most of this design's stacks have no gap, so charge can cross their interfaces and pin the line-up. The mean barriers are left null, as are those of each stack with no gap."}, "run_times": ["r²SCAN and HSE06 on the channel's crystal in our DFT code (8 atoms): 28 s on 16 vCPUs (AMD EPYC).", "melt, quench and vibrations of the glass with PET-MAD, 6 runs (115 atoms): 1,498 to 3,510 s each on 4 vCPUs (AMD EPYC, Intel Xeon).", "r²SCAN relaxation of the glass in our DFT code, 6 runs (115 atoms): 99 to 531 s each on 16 vCPUs (AMD EPYC, Intel Xeon).", "levels of the glass in our DFT code, once with HSE06 and twice with dielectric-dependent PBE0, 6 runs (115 atoms): 359 to 813 s each on 16 vCPUs (AMD EPYC, Intel Xeon).", "melt and quench of the insulator on the channel with PET-MAD, 10 runs (260 atoms): 1,040 to 4,468 s each on 16 vCPUs (AMD EPYC, Intel Xeon).", "r²SCAN relaxation of the stack in our DFT code, 10 runs (260 atoms): 276 to 1,397 s each on 16 vCPUs (AMD EPYC, Intel Xeon)."]}